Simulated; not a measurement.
{"formula": "Cs3Mn2H9", "space_group": "P6_3/mmc", "property": "relaxed structure and formation energy", "method": {"name": "r²SCAN", "program": "dft", "known_error": "On compounds other than oxides and halides in our tests, it missed measured formation enthalpies by 0.06 eV per atom and volumes by 1.6% on average. Its competing phases and elements may have used any of our builds. Put on one zero, their energies agreed within 0.13 meV per atom in nine of ten, but about one magnetic run in fifty ended in another state."}, "notes": ["A learned potential took the relaxation's first steps, and DFT finished it. No distortion of lower symmetry was looked for, except any that an order of spins or orbitals brings, so the crystal may be unstable against one.", "The hull is built from a list of measured and predicted phases of these elements, in the same method. Most of those were relaxed by a learned potential and then loosely by DFT, which in a few left the potential's cell as it was.", "In our tests the cohesive energies of 22 transition metals missed by 0.4 eV per atom on average, and a compound carries its elements' errors in proportion.", "The formation energy leaves out zero-point energy, which matters with so much hydrogen.", "A label such as Cs1 counts that element's sites, in the structure's order.", "The formation energy is relative to bcc Cs, antiferromagnetic δ-Mn (lower in r²SCAN than its usual form) and H₂ molecules.", "Our list of phases has no other structure of this formula, so none was compared.", "Its gap is called direct or indirect in the zone of the magnetic cell, which is twice as large as the crystal's primitive cell and folds its bands.", "r²SCAN can choose the wrong magnetic order, or give one to a crystal that really has none."], "caution": "Some of these results are doubtful; see the notes after them.", "structure": {"cell": {"a": 6.418, "c": 15.388}, "sites": [["Cs", "2b", 0, 0, 0.25], ["Cs", "4f", "1/3", "2/3", 0.0766], ["Mn", "4f", "1/3", "2/3", 0.6629], ["H", "6h", 0.5596, 0.1192, 0.25], ["H", "12k", 0.1993, 0.3986, 0.6094]], "relaxed_in": "r²SCAN", "before_relaxation": {"source": "a guess, made by putting other elements into another crystal's structure, and relaxing or resizing it with learned potentials", "space_group": "P6_3/mmc", "cell": {"a": 6.396, "c": 15.083}, "sites": [["Cs", "2b", 0, 0, 0.25], ["Cs", "4f", "1/3", "2/3", 0.0794], ["Mn", "4f", "1/3", "2/3", 0.6639], ["H", "6h", 0.5588, 0.1176, 0.25], ["H", "12k", 0.2026, 0.4052, 0.6072]]}}, "values": {"formation_energy_eV_per_atom": -0.217, "energy_above_hull_meV_per_atom": 0, "cohesive_energy_eV_per_atom": 2.33, "band_gap_eV": 1.4, "gap_is_direct": false, "least_direct_gap_eV": 1.44, "density_g_per_cm3": 3.13, "volume_Å3_per_atom": 19.6, "magnetic_order": "antiferromagnetic", "kind_of_order_is_decided_in_this_method": true, "net_moment_μB_per_formula_unit": 0.0, "dimensions_of_bonding": 3, "is_polar": false, "nearest_neighbours_Å": {"Mn–H": 1.7, "Cs–H": 3.1}, "neighbours": {"Cs1": "12 H (6 at 3.10 and 6 at 3.28 Å)", "Cs2": "12 H (3 at 3.23, 6 at 3.27 and 3 at 3.67 Å) [distorted CsH₁₂ cuboctahedron]", "Mn": "6 H (3 at 1.70 and 3 at 1.79 Å) [MnH₆ octahedron, angles 70 to 99°]", "H1": "2 Mn at 1.79 Å (97° apart) and 4 Cs (2 at 3.28 and 2 at 3.67 Å)", "H2": "1 Mn at 1.70 Å and 4 Cs (1 at 3.10, 1 at 3.23 and 2 at 3.27 Å)"}, "shortest_distances_of_other_pairs_Å": {"Mn–Mn": 2.68, "Cs–Mn": 3.69}, "lowest_mixture_of_other_formulas": [{"formula": "Cs2MnH6", "space_group": "Fm-3m", "share_of_atoms": 0.964, "formation_energy_eV_per_atom": -0.221, "structure_is_by_analogy": true}, {"formula": "Mn", "share_of_atoms": 0.036}], "energy_above_that_mixture_meV_per_atom": -4}, "notes_on_the_results": {"notes": ["Through its 6 H, Mn shares a face with 1 Mn. That count leaves out Cs.", "The relaxed crystal is itself among the listed phases, one built by analogy with a form of Cs₃V₂Cl₉.", "Without a U, the gap in r²SCAN of a compound with moments on an open d shell can be several times too narrow."]}, "run_times": {"relaxation_and_ground_state": ["The learned potential PET-OMat, first guess at the structure, which DFT may not use (28 atoms): 9 s on 4 vCPUs (AMD EPYC).", "r²SCAN single point, 2 runs (28 atoms): 12 s (108 k-points, light settings) and 21 s (32 k-points, spin-polarised) on 4 vCPUs.", "r²SCAN single point, 18 runs (spin-polarised): from 8 s (28 atoms, 81 k-points, light settings) to 68 s (56 atoms, 54 k-points, light settings) on 16 vCPUs, summing to 6.7 min.", "r²SCAN relaxation, 2 runs (28 atoms, 108 k-points, spin-polarised): 67 s (2 steps) and 73 s (5 steps) on 16 vCPUs (AMD EPYC).", "r²SCAN single point, 9 runs (spin-polarised): from 14 s to 3.8 min (both of those: 28 atoms, 108 k-points, light settings) on 16 vCPUs, summing to 11 min.", "r²SCAN relaxation, 5 runs (spin-polarised): from 19 s (28 atoms, 50 k-points, 6 steps) to 84 s (56 atoms, 40 k-points, 8 steps) on 16 vCPUs, summing to 3.6 min.", "r²SCAN single point with band energies, 2 runs (56 atoms, 36 k-points, spin-polarised): 25 s (bands at 22 k-points) and 54 s (bands at 29 k-points) on 16 vCPUs (AMD EPYC).", "Together these used 6.6 vCPU-hours."]}}